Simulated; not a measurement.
{"material": "amorphous Mg₀.₈Ti₀.₂O₁.₀₃N₀.₁₁ on InP", "family": "amorphous insulators on silicon, germanium and other cubic channels", "design": {"channel": "InP", "host": "Mg", "guest": "Ti", "share": 0.2, "nitrogen": 0.1}, "what": "one periodic stack of amorphous Mg₀.₈Ti₀.₂O₁.₀₃N₀.₁₁ and InP(001), with two interfaces", "formula": "In48Mg64Ti16N10O93P40", "method": "A stack is periodic, with two abrupt interfaces on InP(001), and has no native oxide, interlayer, hydrogen or fixed charge. Both of the channel's faces end in In. The insulator has just enough extra anions to take the electrons of the faces' cut bonds. The insulator was melted and quenched between the faces by the learned potential PET-MAD, with every mass set to 25 u, under restraints that keep the channel whole, its back bonds free of anions, the anions apart and the film unpolarised. Then r²SCAN relaxed it for up to about eight steps at one k-point, with the channel's inner planes held, and lined up the two sides by the potentials at their atoms. The insulator's edges are medians over 6 cells of the glass alone, which PET-MAD quenched and r²SCAN relaxed. They are from PBE0 with 1/ε∞ of exact exchange, in one snapshot of PET-MAD's zero-point and 300 K vibrations. The channel's edges are HSE06's at r²SCAN's lattice, with the valence edge raised as spin–orbit coupling raises r²SCAN's. The code is our DFT code, but for the channel's lattice and spin–orbit shift and the glass's ε∞, which are VASP's.", "check_against_measurements": {"summary": "This method failed its check, against internal photoemission from one group on 12 channels and photoemission from seven groups on silicon. Between channels, a change in the insulator's conduction edge over the channel's valence edge was 0.68 eV off (root mean square), where 0.5 was allowed and predicting no change gives 0.70. A change of insulator was 0.69 eV off for electrons, against 0.64, and 0.87 for holes, against 0.92. Without silica, both were about twice as far off as predicting no change. Against internal photoemission, the conduction edges of insulators other than silica lay 0.5 eV too low on silicon, on average, and 0.5 eV too high on germanium. Barriers for holes were 0.7 eV too high on average, and Al₂O₃'s and HfO₂'s on silicon 0.9 to 2.3 eV too high. Nine of the alloy channels weren't compared, SiGe among them. The channel's gap, which the barrier for electrons subtracts, is unchecked, as are the density, the permittivity and the bonds.", "properties": {}}, "caveats": ["The potential feels no long-range field, and it sets where the ions near the interface end up, and so the interface's dipole. Melting eight pairs again in r²SCAN moved their mean barriers by up to 0.7 eV, and the standard errors leave that out.", "A stack has a gap if r²SCAN gives it over 0.3 eV at its one k-point. The others are averaged in, and the mean is unsound if they are the majority.", "By our own rule, a cell is partly crystallised if its cations' strongest Bragg peak is over half a perfect crystal's. Glassy ones have 0.15 to 0.4 of it, and some lie between.", "The hybrid's gaps of these glasses can miss those of real films by about 2 eV either way. Silica's is 9.9 eV against a measured 8.9 (Afanas'ev and Stesmans, 2000)."], "this_stack": {"electron_barrier_ev": 2.135, "hole_barrier_ev": 1.843, "r2scan_gap_at_one_k_point_ev": 1.505}, "mean_of_all_stacks": {"electron_barrier_ev": 2.229, "hole_barrier_ev": 1.75, "percent_with_a_gap": 100.0}, "partly_crystallised": false, "strongest_bragg_peak_of_the_cations": 0.193, "mean_atom_of_the_channel_faces": {"bonds_to_insulator_anions": 2.375, "bonds_to_insulator_cations": 1.0, "bonds_along_the_face": 0.0, "share_with_under_four_bonds": 0.0}, "largest_force_left_ev_angstrom": 0.068, "quench_ps": 14.4, "structure_from_learned_potential": {"lattice_angstrom": [[11.81, 0.0, 0.0], [0.0, 11.81, 0.0], [0.0, 0.0, 32.804]], "sites_fractional": [["In", 0.9857, 0.0153, 0.4418], ["In", 0.2282, 0.1893, 0.4463], ["In", 0.9811, 0.4803, 0.4412], ["In", 0.2929, 0.8092, 0.4499], ["In", 0.5313, 0.0158, 0.4539], ["In", 0.7444, 0.2752, 0.4661], ["In", 0.4757, 0.5145, 0.4526], ["In", 0.8, 0.7695, 0.44], ["P", 0.1343, 0.3613, 0.408], ["P", 0.3861, 0.1148, 0.4022], ["P", 0.1288, 0.8859, 0.4057], ["P", 0.3729, 0.6459, 0.4053], ["P", 0.616, 0.3825, 0.4126], ["P", 0.8557, 0.1494, 0.4068], ["P", 0.6355, 0.8761, 0.4066], ["P", 0.8837, 0.6203, 0.3957], ["In", 0.9984, 0.2507, 0.3602], ["In", 0.2528, 0.0017, 0.3576], ["In", 0.0115, 0.7576, 0.358], ["In", 0.2519, 0.5021, 0.3616], ["In", 0.5023, 0.256, 0.3615], ["In", 0.7531, 0.007, 0.3603], ["In", 0.5075, 0.756, 0.3596], ["In", 0.7403, 0.4939, 0.3603], ["P", 0.125, 0.125, 0.315], ["P", 0.375, 0.375, 0.315], ["P", 0.125, 0.625, 0.315], ["P", 0.375, 0.875, 0.315], ["P", 0.625, 0.125, 0.315], ["P", 0.875, 0.375, 0.315], ["P", 0.625, 0.625, 0.315], ["P", 0.875, 0.875, 0.315], ["In", 0.0, 0.0, 0.27], ["In", 0.25, 0.25, 0.27], ["In", 0.0, 0.5, 0.27], ["In", 0.25, 0.75, 0.27], ["In", 0.5, 0.0, 0.27], ["In", 0.75, 0.25, 0.27], ["In", 0.5, 0.5, 0.27], ["In", 0.75, 0.75, 0.27], ["P", 0.125, 0.375, 0.225], ["P", 0.375, 0.125, 0.225], ["P", 0.125, 0.875, 0.225], ["P", 0.375, 0.625, 0.225], ["P", 0.625, 0.375, 0.225], ["P", 0.875, 0.125, 0.225], ["P", 0.625, 0.875, 0.225], ["P", 0.875, 0.625, 0.225], ["In", 0.0, 0.25, 0.18], ["In", 0.25, 0.0, 0.18], ["In", 0.0, 0.75, 0.18], ["In", 0.25, 0.5, 0.18], ["In", 0.5, 0.25, 0.18], ["In", 0.75, 0.0, 0.18], ["In", 0.5, 0.75, 0.18], ["In", 0.75, 0.5, 0.18], ["P", 0.125, 0.125, 0.135], ["P", 0.375, 0.375, 0.135], ["P", 0.125, 0.625, 0.135], ["P", 0.375, 0.875, 0.135], ["P", 0.625, 0.125, 0.135], ["P", 0.875, 0.375, 0.135], ["P", 0.625, 0.625, 0.135], ["P", 0.875, 0.875, 0.135], ["In", 0.0009, 0.0012, 0.0887], ["In", 0.2567, 0.242, 0.0896], ["In", 0.9994, 0.5008, 0.0918], ["In", 0.2473, 0.754, 0.0881], ["In", 0.5012, 0.0016, 0.0876], ["In", 0.7483, 0.255, 0.0871], ["In", 0.5064, 0.4952, 0.0884], ["In", 0.7464, 0.754, 0.0888], ["P", 0.1337, 0.3774, 0.0495], ["P", 0.3864, 0.1334, 0.0382], ["P", 0.1179, 0.8776, 0.0391], ["P", 0.386, 0.6321, 0.0458], ["P", 0.6294, 0.3808, 0.0381], ["P", 0.8953, 0.1436, 0.0434], ["P", 0.6254, 0.8796, 0.0383], ["P", 0.8849, 0.6343, 0.0481], ["In", 0.9996, 0.3061, 0.9961], ["In", 0.2726, 0.9884, 0.9993], ["In", 0.0264, 0.7084, 0.9931], ["In", 0.2549, 0.5042, 0.0059], ["In", 0.4973, 0.2712, 0.9847], ["In", 0.7643, 0.0187, 0.0035], ["In", 0.4891, 0.7549, 0.9913], ["In", 0.7774, 0.5258, 0.9939], ["Mg", 0.223, 0.9148, 0.9087], ["N", 0.506, 0.7399, 0.8473], ["Mg", 0.3059, 0.6266, 0.7014], ["Mg", 0.7225, 0.6263, 0.5347], ["O", 0.209, 0.8661, 0.7072], ["O", 0.692, 0.4415, 0.7695], ["Mg", 0.526, 0.5172, 0.9527], ["O", 0.8635, 0.4024, 0.6977], ["N", 0.0939, 0.1496, 0.5826], ["Mg", 0.905, 0.1636, 0.861], ["O", 0.2739, 0.6269, 0.7631], ["Mg", 0.2493, 0.5776, 0.6093], ["O", 0.572, 0.3868, 0.6318], ["O", 0.5039, 0.3616, 0.557], ["O", 0.09, 0.1027, 0.4841], ["O", 0.5404, 0.1763, 0.4863], ["Mg", 0.0441, 0.3213, 0.8197], ["O", 0.6949, 0.526, 0.5799], ["O", 0.6793, 0.0778, 0.5885], ["O", 0.9886, 0.0467, 0.7212], ["O", 0.047, 0.3554, 0.6524], ["Mg", 0.3386, 0.0299, 0.5237], ["O", 0.386, 0.0431, 0.7203], ["Mg", 0.6085, 0.0502, 0.9171], ["O", 0.643, 0.6394, 0.9699], ["Mg", 0.8474, 0.5242, 0.608], ["O", 0.3286, 0.8597, 0.8007], ["Mg", 0.3388, 0.4231, 0.8394], ["O", 0.8935, 0.6635, 0.9506], ["O", 0.2221, 0.3156, 0.7272], ["Mg", 0.7601, 0.7671, 0.9534], ["O", 0.7582, 0.0852, 0.8764], ["Mg", 0.3377, 0.1079, 0.6708], ["O", 0.6335, 0.6877, 0.6444], ["Mg", 0.2369, 0.929, 0.6046], ["Mg", 0.8477, 0.7223, 0.6839], ["O", 0.3377, 0.8432, 0.9711], ["O", 0.4889, 0.5085, 0.8595], ["Mg", 0.2151, 0.3189, 0.6659], ["O", 0.9051, 0.1254, 0.6389], ["O", 0.3829, 0.2643, 0.6625], ["Mg", 0.5637, 0.259, 0.6665], ["Mg", 0.7277, 0.3332, 0.7256], ["Ti", 0.5785, 0.6075, 0.8299], ["O", 0.5553, 0.2874, 0.7253], ["O", 0.3872, 0.9372, 0.477], ["Mg", 0.6573, 0.0915, 0.8276], ["Mg", 0.2667, 0.391, 0.922], ["O", 0.9195, 0.556, 0.782], ["N", 0.1412, 0.5871, 0.9664], ["O", 0.0284, 0.7893, 0.547], ["Mg", 0.7582, 0.5988, 0.77], ["O", 0.0488, 0.8413, 0.7813], ["O", 0.9596, 0.0746, 0.9166], ["Ti", 0.0616, 0.0909, 0.6322], ["Mg", 0.1849, 0.4966, 0.5164], ["O", 0.5731, 0.9716, 0.8581], ["O", 0.083, 0.3674, 0.5358], ["O", 0.5737, 0.5773, 0.506], ["O", 0.0985, 0.8189, 0.936], ["O", 0.7044, 0.1294, 0.9601], ["Mg", 0.9001, 0.1414, 0.7645], ["Mg", 0.3278, 0.014, 0.7729], ["O", 0.1039, 0.6886, 0.8286], ["Ti", 0.8298, 0.9677, 0.9088], ["O", 0.2143, 0.9347, 0.5459], ["O", 0.6819, 0.8929, 0.9225], ["O", 0.8693, 0.911, 0.9662], ["O", 0.4897, 0.1698, 0.9303], ["O", 0.3708, 0.4759, 0.7183], ["Mg", 0.0911, 0.1785, 0.9151], ["Mg", 0.5236, 0.4424, 0.7592], ["O", 0.3665, 0.9931, 0.6292], ["Mg", 0.0997, 0.341, 0.5953], ["Mg", 0.2422, 0.7166, 0.9456], ["O", 0.1662, 0.048, 0.7672], ["N", 0.7441, 0.2348, 0.53], ["Mg", 0.1378, 0.5526, 0.8559], ["O", 0.2493, 0.4066, 0.6126], ["Ti", 0.8812, 0.2969, 0.6541], ["O", 0.3566, 0.2891, 0.8769], ["Mg", 0.4113, 0.367, 0.6154], ["O", 0.8735, 0.392, 0.4777], ["O", 0.1457, 0.9373, 0.8549], ["O", 0.7435, 0.8629, 0.8], ["O", 0.9107, 0.5483, 0.5531], ["O", 0.1135, 0.3288, 0.9402], ["O", 0.0994, 0.5141, 0.7314], ["Ti", 0.9707, 0.6545, 0.522], ["Mg", 0.9059, 0.894, 0.8176], ["O", 0.4195, 0.7302, 0.6782], ["O", 0.2645, 0.725, 0.5031], ["Mg", 0.1113, 0.7814, 0.6663], ["Mg", 0.5778, 0.7104, 0.7037], ["Mg", 0.9593, 0.4237, 0.7466], ["O", 0.9241, 0.6175, 0.6479], ["O", 0.1973, 0.0612, 0.9416], ["Mg", 0.9097, 0.382, 0.5365], ["Mg", 0.0568, 0.6524, 0.7728], ["N", 0.8686, 0.8492, 0.8763], ["Ti", 0.6936, 0.8066, 0.6132], ["Mg", 0.0037, 0.4931, 0.9367], ["Ti", 0.1945, 0.7577, 0.549], ["Mg", 0.9299, 0.8697, 0.5958], ["O", 0.8352, 0.6806, 0.4943], ["Mg", 0.4178, 0.7269, 0.7809], ["Mg", 0.0459, 0.5241, 0.6718], ["O", 0.0618, 0.5824, 0.4848], ["Mg", 0.1186, 0.1808, 0.7312], ["O", 0.2794, 0.5227, 0.883], ["Mg", 0.4268, 0.2796, 0.5127], ["O", 0.4326, 0.5792, 0.5927], ["Mg", 0.3866, 0.8833, 0.7037], ["O", 0.3803, 0.4115, 0.9671], ["Mg", 0.8012, 0.91, 0.5223], ["O", 0.6647, 0.9923, 0.5038], ["Mg", 0.0632, 0.0025, 0.5394], ["Mg", 0.6818, 0.8343, 0.8595], ["O", 0.2908, 0.1899, 0.5065], ["Ti", 0.393, 0.65, 0.883], ["O", 0.7366, 0.2275, 0.6754], ["Mg", 0.4364, 0.7452, 0.6191], ["Mg", 0.5273, 0.3047, 0.8922], ["O", 0.393, 0.3578, 0.787], ["O", 0.4708, 0.0905, 0.5587], ["O", 0.7613, 0.781, 0.5632], ["O", 0.1685, 0.1468, 0.6692], ["Mg", 0.4349, 0.2252, 0.821], ["Mg", 0.028, 0.9625, 0.9552], ["O", 0.9329, 0.0569, 0.8134], ["Mg", 0.7254, 0.3218, 0.811], ["Mg", 0.0974, 0.0662, 0.8228], ["Mg", 0.7448, 0.2879, 0.9515], ["O", 0.5185, 0.8273, 0.7421], ["Ti", 0.5115, 0.0234, 0.6083], ["O", 0.7287, 0.9912, 0.7145], ["Mg", 0.9745, 0.7253, 0.9001], ["Mg", 0.6735, 0.3572, 0.5814], ["Ti", 0.1973, 0.8099, 0.8314], ["O", 0.0783, 0.9263, 0.6258], ["O", 0.1578, 0.607, 0.5602], ["O", 0.1796, 0.6274, 0.6608], ["Mg", 0.6319, 0.1315, 0.7343], ["O", 0.2804, 0.7682, 0.5974], ["O", 0.3853, 0.0701, 0.824], ["N", 0.8527, 0.3413, 0.6012], ["O", 0.7319, 0.6095, 0.834], ["N", 0.3628, 0.4574, 0.5017], ["O", 0.8861, 0.8969, 0.4703], ["O", 0.876, 0.3397, 0.8387], ["O", 0.9911, 0.5553, 0.8817], ["O", 0.7502, 0.2053, 0.7682], ["O", 0.1758, 0.4377, 0.811], ["Mg", 0.346, 0.1339, 0.9056], ["N", 0.8025, 0.8801, 0.6415], ["Mg", 0.881, 0.9499, 0.693], ["O", 0.5348, 0.6053, 0.7756], ["O", 0.4238, 0.6493, 0.9376], ["Ti", 0.4683, 0.5084, 0.5402], ["Mg", 0.5848, 0.5444, 0.6223], ["Ti", 0.4293, 0.9301, 0.8494], ["O", 0.9827, 0.8201, 0.7025], ["Mg", 0.8766, 0.5144, 0.8409], ["O", 0.0804, 0.2005, 0.8567], ["O", 0.9057, 0.9961, 0.5564], ["Ti", 0.6577, 0.9016, 0.7562], ["O", 0.3749, 0.9738, 0.8968], ["Mg", 0.8476, 0.1455, 0.5773], ["Ti", 0.2362, 0.4634, 0.7563], ["O", 0.7318, 0.7137, 0.7263], ["O", 0.0072, 0.2707, 0.7636], ["Ti", 0.6309, 0.1179, 0.5333], ["Mg", 0.1377, 0.2167, 0.5275], ["Mg", 0.7275, 0.0694, 0.6511], ["O", 0.5477, 0.8702, 0.6034], ["O", 0.5575, 0.0927, 0.6547], ["O", 0.606, 0.3752, 0.9382], ["Ti", 0.0889, 0.9251, 0.7376], ["N", 0.8742, 0.3955, 0.9638], ["O", 0.5915, 0.0257, 0.7771], ["Mg", 0.3886, 0.3043, 0.7237], ["O", 0.5918, 0.2478, 0.8396], ["N", 0.2815, 0.7603, 0.8782]]}, "structure_after_r2scan": {"lattice_angstrom": [[11.81, 0.0, 0.0], [0.0, 11.81, 0.0], [0.0, 0.0, 32.804]], "sites_fractional": [["In", 0.9794, 0.0113, 0.443], ["In", 0.2215, 0.1821, 0.4478], ["In", 0.9738, 0.4743, 0.443], ["In", 0.2854, 0.8046, 0.4519], ["In", 0.5224, 0.0085, 0.4555], ["In", 0.7406, 0.2692, 0.4684], ["In", 0.4698, 0.5139, 0.4546], ["In", 0.796, 0.7665, 0.4406], ["P", 0.1305, 0.3578, 0.4098], ["P", 0.382, 0.1129, 0.4035], ["P", 0.1245, 0.8842, 0.4068], ["P", 0.3687, 0.6445, 0.4064], ["P", 0.6114, 0.3797, 0.4149], ["P", 0.8515, 0.1476, 0.4079], ["P", 0.6316, 0.8739, 0.4077], ["P", 0.8812, 0.617, 0.3966], ["In", 0.9963, 0.2485, 0.3608], ["In", 0.2505, 0.9992, 0.3582], ["In", 0.0089, 0.7546, 0.3585], ["In", 0.249, 0.4993, 0.3623], ["In", 0.4999, 0.2539, 0.3623], ["In", 0.7503, 0.0043, 0.3609], ["In", 0.5045, 0.7533, 0.3601], ["In", 0.7371, 0.491, 0.361], ["P", 0.125, 0.125, 0.315], ["P", 0.375, 0.375, 0.315], ["P", 0.125, 0.625, 0.315], ["P", 0.375, 0.875, 0.315], ["P", 0.625, 0.125, 0.315], ["P", 0.875, 0.375, 0.315], ["P", 0.625, 0.625, 0.315], ["P", 0.875, 0.875, 0.315], ["In", 0.0, 0.0, 0.27], ["In", 0.25, 0.25, 0.27], ["In", 0.0, 0.5, 0.27], ["In", 0.25, 0.75, 0.27], ["In", 0.5, 0.0, 0.27], ["In", 0.75, 0.25, 0.27], ["In", 0.5, 0.5, 0.27], ["In", 0.75, 0.75, 0.27], ["P", 0.125, 0.375, 0.225], ["P", 0.375, 0.125, 0.225], ["P", 0.125, 0.875, 0.225], ["P", 0.375, 0.625, 0.225], ["P", 0.625, 0.375, 0.225], ["P", 0.875, 0.125, 0.225], ["P", 0.625, 0.875, 0.225], ["P", 0.875, 0.625, 0.225], ["In", 0.0, 0.25, 0.18], ["In", 0.25, 0.0, 0.18], ["In", 0.0, 0.75, 0.18], ["In", 0.25, 0.5, 0.18], ["In", 0.5, 0.25, 0.18], ["In", 0.75, 0.0, 0.18], ["In", 0.5, 0.75, 0.18], ["In", 0.75, 0.5, 0.18], ["P", 0.125, 0.125, 0.135], ["P", 0.375, 0.375, 0.135], ["P", 0.125, 0.625, 0.135], ["P", 0.375, 0.875, 0.135], ["P", 0.625, 0.125, 0.135], ["P", 0.875, 0.375, 0.135], ["P", 0.625, 0.625, 0.135], ["P", 0.875, 0.875, 0.135], ["In", 0.003, 0.9977, 0.0893], ["In", 0.2604, 0.2376, 0.0894], ["In", 0.0024, 0.4972, 0.0922], ["In", 0.2483, 0.7508, 0.0886], ["In", 0.5003, 0.0003, 0.0875], ["In", 0.7473, 0.2558, 0.0868], ["In", 0.5084, 0.492, 0.0882], ["In", 0.7462, 0.7532, 0.0893], ["P", 0.1313, 0.3686, 0.0505], ["P", 0.3841, 0.1253, 0.0373], ["P", 0.1141, 0.8663, 0.0419], ["P", 0.3799, 0.6221, 0.0471], ["P", 0.6268, 0.3763, 0.0375], ["P", 0.8924, 0.1373, 0.0443], ["P", 0.6198, 0.8721, 0.0397], ["P", 0.8797, 0.6256, 0.0503], ["In", 0.9934, 0.2954, 0.9989], ["In", 0.2636, 0.9775, 0.0011], ["In", 0.0188, 0.6955, 0.9955], ["In", 0.2529, 0.4908, 0.0055], ["In", 0.5021, 0.25, 0.9827], ["In", 0.7527, 0.0168, 0.0062], ["In", 0.4809, 0.7434, 0.9933], ["In", 0.7767, 0.5217, 0.9935], ["Mg", 0.2023, 0.9036, 0.9118], ["N", 0.4985, 0.7294, 0.8538], ["Mg", 0.3025, 0.6144, 0.7017], ["Mg", 0.7151, 0.6197, 0.5358], ["O", 0.1984, 0.849, 0.7106], ["O", 0.6813, 0.429, 0.7695], ["Mg", 0.5181, 0.5039, 0.9558], ["O", 0.8579, 0.3895, 0.6994], ["N", 0.0928, 0.1427, 0.5844], ["Mg", 0.8935, 0.1534, 0.8641], ["O", 0.2769, 0.6097, 0.7637], ["Mg", 0.2408, 0.5684, 0.6107], ["O", 0.5634, 0.3778, 0.6338], ["O", 0.4938, 0.3555, 0.5587], ["O", 0.0827, 0.0955, 0.4862], ["O", 0.5226, 0.1644, 0.4907], ["Mg", 0.0386, 0.3041, 0.8215], ["O", 0.6822, 0.5195, 0.5808], ["O", 0.6685, 0.0713, 0.5909], ["O", 0.9764, 0.0292, 0.7235], ["O", 0.0394, 0.3418, 0.6533], ["Mg", 0.3303, 0.0252, 0.5254], ["O", 0.372, 0.0332, 0.7246], ["Mg", 0.6013, 0.0462, 0.92], ["O", 0.6297, 0.6336, 0.9727], ["Mg", 0.8352, 0.5183, 0.609], ["O", 0.3236, 0.8468, 0.8056], ["Mg", 0.328, 0.4126, 0.8388], ["O", 0.874, 0.6579, 0.9554], ["O", 0.2135, 0.3047, 0.7284], ["Mg", 0.7452, 0.7644, 0.9593], ["O", 0.7444, 0.0769, 0.8815], ["Mg", 0.3269, 0.0944, 0.6738], ["O", 0.6453, 0.6725, 0.6487], ["Mg", 0.2285, 0.9229, 0.6067], ["Mg", 0.8338, 0.7023, 0.6854], ["O", 0.329, 0.8293, 0.9748], ["O", 0.4784, 0.4964, 0.8628], ["Mg", 0.2065, 0.3056, 0.6671], ["O", 0.8977, 0.1221, 0.6386], ["O", 0.3747, 0.2483, 0.6629], ["Mg", 0.5562, 0.2456, 0.6672], ["Mg", 0.7197, 0.3209, 0.7256], ["Ti", 0.5689, 0.5963, 0.8341], ["O", 0.5461, 0.2731, 0.7263], ["O", 0.3792, 0.932, 0.4793], ["Mg", 0.6458, 0.0776, 0.8316], ["Mg", 0.2673, 0.3698, 0.922], ["O", 0.908, 0.5404, 0.7848], ["N", 0.1327, 0.5749, 0.9687], ["O", 0.0204, 0.7833, 0.5484], ["Mg", 0.7471, 0.584, 0.7726], ["O", 0.0237, 0.8302, 0.7831], ["O", 0.9449, 0.0653, 0.9196], ["Ti", 0.0529, 0.0837, 0.6332], ["Mg", 0.1772, 0.4926, 0.5173], ["O", 0.5579, 0.9606, 0.8629], ["O", 0.0767, 0.3626, 0.5378], ["O", 0.5664, 0.5723, 0.508], ["O", 0.0812, 0.8029, 0.9398], ["O", 0.6759, 0.1357, 0.9682], ["Mg", 0.8907, 0.1268, 0.7662], ["Mg", 0.319, 0.0028, 0.7781], ["O", 0.106, 0.6715, 0.8247], ["Ti", 0.8202, 0.9563, 0.9118], ["O", 0.2069, 0.9281, 0.548], ["O", 0.6704, 0.8899, 0.9276], ["O", 0.8563, 0.9065, 0.9699], ["O", 0.4806, 0.1614, 0.9261], ["O", 0.3645, 0.4628, 0.717], ["Mg", 0.0842, 0.1616, 0.9183], ["Mg", 0.5136, 0.4354, 0.7588], ["O", 0.3614, 0.9688, 0.6363], ["Mg", 0.0953, 0.3317, 0.5966], ["Mg", 0.232, 0.7053, 0.9483], ["O", 0.1545, 0.0312, 0.7707], ["N", 0.7292, 0.225, 0.5317], ["Mg", 0.1277, 0.5397, 0.8555], ["O", 0.2431, 0.3975, 0.6146], ["Ti", 0.8723, 0.289, 0.6541], ["O", 0.3522, 0.2832, 0.8749], ["Mg", 0.4036, 0.3534, 0.6162], ["O", 0.8674, 0.3872, 0.4807], ["O", 0.1285, 0.9189, 0.8575], ["O", 0.7245, 0.8543, 0.8056], ["O", 0.8991, 0.547, 0.5548], ["O", 0.1104, 0.3149, 0.9415], ["O", 0.0891, 0.5049, 0.7335], ["Ti", 0.9598, 0.6515, 0.5227], ["Mg", 0.8892, 0.8822, 0.8206], ["O", 0.4164, 0.7197, 0.679], ["O", 0.2595, 0.7193, 0.5052], ["Mg", 0.102, 0.7676, 0.6683], ["Mg", 0.5739, 0.7065, 0.7044], ["Mg", 0.9528, 0.4092, 0.7485], ["O", 0.916, 0.6028, 0.6498], ["O", 0.165, 0.035, 0.9493], ["Mg", 0.9068, 0.3825, 0.5388], ["Mg", 0.0342, 0.6461, 0.772], ["N", 0.8548, 0.8363, 0.88], ["Ti", 0.6903, 0.7947, 0.6157], ["Mg", 0.0113, 0.4693, 0.9372], ["Ti", 0.1856, 0.7507, 0.5504], ["Mg", 0.92, 0.8649, 0.5971], ["O", 0.8245, 0.6775, 0.4952], ["Mg", 0.4082, 0.7146, 0.7808], ["Mg", 0.0382, 0.5112, 0.6733], ["O", 0.052, 0.5775, 0.4868], ["Mg", 0.112, 0.1665, 0.7333], ["O", 0.2677, 0.5083, 0.8843], ["Mg", 0.4155, 0.2793, 0.5127], ["O", 0.4254, 0.5755, 0.5944], ["Mg", 0.3743, 0.8759, 0.7034], ["O", 0.3771, 0.397, 0.9678], ["Mg", 0.7936, 0.9043, 0.5235], ["O", 0.6531, 0.9826, 0.5068], ["Mg", 0.056, 0.9964, 0.5407], ["Mg", 0.6671, 0.825, 0.8646], ["O", 0.2819, 0.1859, 0.5083], ["Ti", 0.3802, 0.6327, 0.8865], ["O", 0.7291, 0.2178, 0.6754], ["Mg", 0.4205, 0.7413, 0.6199], ["Mg", 0.5211, 0.3037, 0.8906], ["O", 0.3855, 0.3511, 0.7867], ["O", 0.4574, 0.0748, 0.5641], ["O", 0.7604, 0.7736, 0.5658], ["O", 0.1588, 0.1329, 0.672], ["Mg", 0.4351, 0.2162, 0.8165], ["Mg", 0.0163, 0.9517, 0.9595], ["O", 0.9166, 0.0455, 0.8169], ["Mg", 0.7194, 0.3093, 0.8104], ["Mg", 0.082, 0.0486, 0.8254], ["Mg", 0.7401, 0.2843, 0.9526], ["O", 0.507, 0.8173, 0.7443], ["Ti", 0.5052, 0.0085, 0.6124], ["O", 0.7185, 0.9758, 0.7202], ["Mg", 0.957, 0.7106, 0.9053], ["Mg", 0.6635, 0.3502, 0.582], ["Ti", 0.1908, 0.7942, 0.835], ["O", 0.0683, 0.9203, 0.6277], ["O", 0.1517, 0.5998, 0.5619], ["O", 0.1726, 0.6148, 0.6628], ["Mg", 0.6226, 0.1192, 0.7361], ["O", 0.2658, 0.7608, 0.6002], ["O", 0.3723, 0.0656, 0.83], ["N", 0.8429, 0.3373, 0.6017], ["O", 0.7218, 0.5897, 0.8375], ["N", 0.3551, 0.4554, 0.5037], ["O", 0.8808, 0.8931, 0.4721], ["O", 0.8681, 0.3252, 0.8412], ["O", 0.9844, 0.5458, 0.8842], ["O", 0.7439, 0.1953, 0.7677], ["O", 0.167, 0.423, 0.8117], ["Mg", 0.3583, 0.1208, 0.8889], ["N", 0.793, 0.8756, 0.644], ["Mg", 0.8665, 0.9268, 0.6984], ["O", 0.5258, 0.5946, 0.7804], ["O", 0.4097, 0.6324, 0.9404], ["Ti", 0.4613, 0.5041, 0.5421], ["Mg", 0.5758, 0.5374, 0.6246], ["Ti", 0.4186, 0.9038, 0.8553], ["O", 0.9717, 0.7987, 0.7047], ["Mg", 0.8681, 0.4994, 0.8438], ["O", 0.0724, 0.1837, 0.8595], ["O", 0.8976, 0.9916, 0.558], ["Ti", 0.6422, 0.8929, 0.7609], ["O", 0.3553, 0.9585, 0.8998], ["Mg", 0.8339, 0.1396, 0.5776], ["Ti", 0.2284, 0.4535, 0.7568], ["O", 0.7237, 0.7027, 0.7305], ["O", 0.0, 0.2546, 0.7658], ["Ti", 0.6155, 0.1083, 0.5354], ["Mg", 0.1286, 0.211, 0.5283], ["Mg", 0.7246, 0.0596, 0.6516], ["O", 0.5429, 0.8552, 0.6069], ["O", 0.5526, 0.0762, 0.6589], ["O", 0.6017, 0.3671, 0.9378], ["Ti", 0.0768, 0.9104, 0.7403], ["N", 0.8729, 0.3867, 0.9653], ["O", 0.5763, 0.0195, 0.7807], ["Mg", 0.3804, 0.2939, 0.7232], ["O", 0.5867, 0.2375, 0.8395], ["N", 0.2701, 0.7471, 0.882]]}, "definitions": "The barrier for holes is the channel's valence edge less the insulator's, and that for electrons is the insulator's conduction edge less the channel's. By our own rule, the glass's valence edge passes over one filled level for every 20 anions, which in oxides usually puts it 0.2 to 0.7 eV under the highest, and with nitrogen can put it further. Its conduction edge passes over up to as many empty levels that are spread over fewer than ten atoms.", "run_times": ["r²SCAN and HSE06 on the channel's crystal in our DFT code (8 atoms): 28 s on 16 vCPUs (AMD EPYC).", "melt, quench and vibrations of the glass with PET-MAD, 6 runs (118 atoms): 1,181 to 2,520 s each on 4 vCPUs (AMD EPYC, Intel Xeon).", "r²SCAN relaxation of the glass in our DFT code, 6 runs (118 atoms): 210 to 645 s each on 16 vCPUs (AMD EPYC, Intel Xeon).", "levels of the glass in our DFT code, once with HSE06 and twice with dielectric-dependent PBE0, 6 runs (118 atoms): 359 to 879 s each on 16 vCPUs (AMD EPYC, Intel Xeon).", "melt and quench of the insulator on the channel with PET-MAD, 10 runs (271 atoms): 895 to 1,420 s each on 16 vCPUs (AMD EPYC, Intel Xeon).", "r²SCAN relaxation of the stack in our DFT code, 10 runs (271 atoms): 214 to 830 s each on 16 vCPUs (AMD EPYC, Intel Xeon)."]}